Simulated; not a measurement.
{"formula": "EuSiTeO6", "space_group": "P312", "property": "band gap", "method": {"name": "HSE06, without phonons or spin–orbit coupling", "program": "our DFT code", "known_error": "In our tests on three rock-salt chalcogenides of divalent europium, HSE06's gap was 1 to 1.5 eV narrower than the measured one, and we have no test on its other compounds."}, "notes": ["Whether the gap is direct is judged in the zone of the magnetic cell, which is twice as large as the crystal's primitive cell and folds its bands.", "With divalent europium this gap depends on the code: VASP's is usually about 0.3 eV narrower than our DFT code's.", "HSE06 with spin–orbit coupling isn't set up here for magnets.", "Spin–orbit coupling, which is left out, may change this gap.", "The remaining notes are on the crystal's structure and ground state.", "r²SCAN can make the volume of a compound of divalent Eu 5% too small.", "r²SCAN can choose the wrong magnetic order in a metal."], "caution": "The crystal's structure or ground state is in some doubt; see the notes after the results.", "values": {"band_gap_eV": 0.63, "gap_type": "direct", "least_direct_gap_eV": 0.63, "band_gap_with_spin_orbit_eV": null}, "structure": {"cell": {"a": 4.983, "c": 5.33}, "sites": [["Eu", "1a", 0, 0, 0], ["Si", "1d", "1/3", "2/3", 0.5], ["Te", "1f", "2/3", "1/3", 0.5], ["O", "6l", 0.0219, 0.3916, 0.6961]], "relaxed_in": "r²SCAN", "starting_structure": "a calculated one from the Open Quantum Materials Database"}, "ground_state": {"method": "r²SCAN", "program": "our DFT code", "energy_above_hull_meV_per_atom": 100, "band_gap_eV": 0.0, "band_gap_with_spin_orbit_eV": 0.0, "magnetic_order": "antiferromagnetic", "kind_of_order_is_decided_in_this_method": false}, "notes_on_the_results": {"notes": ["The structure was relaxed as a metal's, since r²SCAN leaves it no gap.", "The remaining notes are on the crystal's structure and ground state.", "Going by its formulas, the lowest mixture of competing phases holds more trivalent Eu than the crystal does. r²SCAN binds that ion too weakly, and so puts the crystal too low against that mixture.", "The magnetic order is undecided, since the lowest states are too close to rank with confidence.", "r²SCAN puts europium's filled 4f states too high, which often closes a gap. In that functional the crystal's electrons nearly fill whole bands, so the real one may well be a semiconductor.", "Spin–orbit coupling takes the ground state's density of states at the Fermi level from 0.39 to 0.67 per eV per atom. So large a change may come from a sharp peak, and is then unreliable."]}, "run_times": {"this_property": ["Our DFT code, HSE06 single point with band energies, 3 runs (18 atoms, 64 k-points, spin-polarised): from 56 s (bands at 3 k-points) to 2.1 min (bands at 5 k-points) on 16 vCPUs, summing to 4.1 min.", "Our DFT code, PBEsol+U single point, 2 runs (18 atoms, 12 k-points, spin-polarised): 9 to 10 s each on 4 vCPUs (Intel Xeon).", "Our DFT code, PBEsol+U search for the lowest filling of the orbitals (18 atoms, 12 k-points, spin-polarised, light settings): 43 s on 4 vCPUs (Intel Xeon).", "Together these used 69 vCPU-minutes."]}}